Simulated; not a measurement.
{"formula": "Sn2SiS4", "space_group": "Cm", "property": "refractive index and optical absorption", "method": {"name": "r²SCAN+rVV10 by independent particles, moved to HSE06's gap, without excitons, local fields, phonons or spin–orbit coupling", "program": "dft", "known_error": "In our tests on 54 crystals with direct gaps over 1.2 eV, it missed the refractive index measured below the gap by 3% on average, while Abbe numbers were about a quarter too high, and absorption near the edge was often only half the measured."}, "notes": ["The onsets share the error of HSE06's gap. In our tests on 150 semiconductors to which it gave 1 to 4 eV, HSE06 missed the measured gap by 0.3 eV on average, and was up to about 1 eV too narrow in ionic ones."], "caution": "The crystal's structure or ground state is in some doubt; see the notes after the results.", "structure": {"cell": {"a": 8.311, "b": 7.556, "c": 5.852, "beta": 111.64}, "sites": [["Sn", "4b", 0, 0.2307, 0], ["Si", "2a", 0.4016, 0, 0.5425], ["S", "2a", 0.2609, 0, 0.7834], ["S", "2a", 0.6582, 0, 0.8257], ["S", "4b", 0.3585, 0.2442, 0.3571]], "relaxed_in": "r²SCAN+rVV10", "starting_structure": "a calculated one from the Alexandria database"}, "values": {"refractive_index_at_long_wavelengths": 2.89, "electronic_permittivity": 8.35, "refractive_index_at_589_nm": 3.31, "refractive_index_at_589_nm_by_polarisation": {"perpendicular to the ab plane": 3.09, "along a": 3.32, "along b": 3.51}, "birefringence_at_long_wavelengths": 0.169, "birefringence_at_589_nm": 0.421, "abbe_number": null, "onset_of_direct_absorption_at_1_per_μm_eV": 2.41, "onset_above_band_gap_eV": 0.99, "onset_of_direct_absorption_at_10_per_μm_eV": 2.65, "direct_absorption_at_589_nm_per_μm": 0, "efficiency_of_an_ideal_solar_cell_0.5_μm_thick_by_direct_absorption_percent": 7.9}, "ground_state": {"method": "r²SCAN+rVV10", "program": "dft", "energy_above_hull_meV_per_atom": 106, "magnetic_order": "none"}, "notes_on_the_results": {"notes": ["Every transition is moved up by 0.50 eV, which makes the least direct gap 2.27 eV, as in HSE06. The band gap in HSE06 is 1.42 eV, and without phonons nothing is absorbed between the two.", "The transition across r²SCAN+rVV10's least direct gap, at Γ, is weak: its Kane energy 2|p|²/m is 0.46 eV, as a mean over polarisations. The first transition at that point whose mean Kane energy is 1 eV or more lies 1.67 eV higher.", "Some polarisation reaches 1 per μm at 2.30 eV, and at 2.71 eV all of them do, a spread of 0.42 eV. The first polarisation lies along b and the last at 19° from a, 90° apart.", "Up to 9 eV, the mean ε₂, smoothed by 0.1 eV, has peaks of 8.0 at 2.9 eV and 13 at 4.8 eV.", "The mean index rises by 0.7121 from 656 to 486 nm, for an Abbe number of 3.2, which doesn't count, since the crystal absorbs at or near those wavelengths.", "Sunlight (AM1.5G) offers 32.2 mA/cm² above the band gap of 1.42 eV, of which a film 500 nm thick on a mirror, with no reflection at its front, absorbs 7.9 by direct transitions. With only the radiative loss of a perfect absorber with that gap, a film's efficiency would be 7.9%. With so indirect a gap a real film also absorbs with a phonon's help, as silicon does, and could be far more efficient.", "The remaining notes are on the crystal's structure and ground state.", "Another structure of this formula, one built by analogy with a form of Pb₂SiSe₄, in space group P2_1/c, lies 102 meV per atom below the crystal.", "At its size, the gap in r²SCAN+rVV10 is typically 20 to 40% too narrow, by our tests, and can be under half the real one."]}, "run_times": {"this_property": ["HSE06 single point with band energies (7 atoms, 100 k-points, bands at 4 k-points): 18 s on 16 vCPUs (Intel Xeon).", "r²SCAN+rVV10 single point with independent-particle optics (7 atoms, 100 k-points, 60 bands, k·p interpolation between the k-points): 48 s on 4 vCPUs (Intel Xeon).", "r²SCAN+rVV10 single point with independent-particle optics (7 atoms, 100 k-points, 1 k-point for the optics, 13 empty bands): 32 s on 4 vCPUs (Intel Xeon).", "Together these used 10 vCPU-minutes."]}}